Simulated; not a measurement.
{"formula": "PdPt3", "space_group": "Pm-3m", "property": "magnetic moments under pressure", "method": {"name": "r²SCAN, from cells of slightly less and more volume with the shape and atoms relaxed, at 0 K", "program": "dft", "known_error": "In our tests of r²SCAN on three strongly magnetic metals, the net moment's fall with pressure was within 12% of the measured one in two of them, but three times too small in YFe₂, and in 29 crystals whose d ln m/d ln V was 1 or more, another meta-GGA found no magnetic order in half, and typically differed by a factor of two in the rest."}, "notes": ["The values leave out spin–orbit coupling.", "The remaining notes are on the crystal's structure and ground state.", "r²SCAN can give a metal moments that are too large, or that the real one lacks, and can choose the wrong order."], "caution": "The crystal's structure or ground state is in some doubt; see the notes after the results.", "structure": {"cell": {"a": 3.931}, "sites": [["Pd", "1a", 0, 0, 0], ["Pt", "3c", 0, 0.5, 0.5]], "relaxed_in": "r²SCAN", "starting_structure": "a calculated one from the Alexandria database"}, "values": {"log_moment_slope_with_log_volume": 5.32, "hydrostatic_bulk_modulus_GPa": 246}, "ground_state": {"method": "r²SCAN", "program": "dft", "energy_above_hull_meV_per_atom": 0, "magnetic_order": "ferromagnetic"}, "notes_on_the_results": {"notes": ["With 2% less and more volume (steps of 0.02 in ln V), and the shape and atoms relaxed, in the same magnetic order, the pressure changes by +5.18 and −4.66 GPa, which is a bulk modulus of 246 GPa.", "The integral of the spin density's size, which is 0.32 μB per atom, changes by −12.14% when squeezed and by +9.12% when stretched, so d ln m/d ln V is 5.32. The net moment changes by −0.143 and +0.107 μB per formula unit.", "The remaining notes are on the crystal's structure and ground state.", "The moments vanish in a run with spin–orbit coupling, so the magnetic order that is given may exist only without it."]}, "run_times": {"this_property": ["r²SCAN relaxation in a fixed cell, 3 runs (4 atoms, 3,456 k-points, spin-polarised, 1 step): 10 to 13 s each on 16 vCPUs (Intel Xeon), summing to 34 s."]}}